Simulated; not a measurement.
{"film": "amorphous In–Ga–Zn oxide (In:Ga:Zn = 10:1:1)", "defect": "an oxygen vacancy", "series": "Oxygen vacancies in amorphous In–Ga–Zn oxide (In:Ga:Zn = 10:1:1), from site to site", "method": "Plane-wave PAW DFT in our DFT code, at the one k-point (¼, ¼, ¼) and at the film's own fixed lattice. r²SCAN found the structures, with the middle of a smooth cutoff at 330 eV in the searches and then at 540 eV. HSE06, DD-PBE0 and HISS are single points at those structures, at 510 eV. DD-PBE0 has 1/ε∞ = 0.25 of exact exchange, by the film's calculated ε∞, and HISS is a double range-separated hybrid. An even number of electrons was relaxed without spin, and then tested for a lower magnetic state in r²SCAN, but in the hybrids only at saddles with a narrow gap. \"HSE06, relaxed\" is no single point, but has each structure converged again in HSE06. At each charge DFT relaxed starting structures about the site, and for a full shell that stayed there a learned potential proposed more. The lowest form at the site was taken, which needn't be the lowest in the cell. Where hops were searched, it then settled, step by step, into any lower minimum that it reaches with its electrons kept, either over less than 0.2 eV or, if that minimum is no hop away, by a way no higher than its lowest hop. Values are for the settled form unless they say otherwise. A vacancy lies at that O site of the perfect film which is left over when all O are matched to those by the least movement, so it can move while trapped electrons stay on some of the same metals. An ionised one often settles at another site, and its main level then includes that move. Annealing, which wasn't done, would let an ionised one find lower sites and the glass close up further about it, and so raise its levels. A formation energy has the Fermi level at the conduction edge, counts O from ½O₂ and H from ½H₂ at rest, and has Kumagai and Oba's correction for a charge's images. A level (q/q′) is the Fermi level at which those charges tie. Levels are counted from the same method's conduction edge in the perfect cell, with its atoms at rest, so a negative one is in the gap and a positive one in the band. That edge is at Γ, from a 2×2×2 mesh. Electrons that spread over more than a quarter of the atoms are the band's, and give no value. Atoms' shares and charges, lengths and harmonic wavenumbers are r²SCAN's. A free energy adds the ideal gas and three modes for each atom that comes or goes, and no other change in the film's vibrations or edges. To see whether the glass itself had relaxed, each full shell's form was undone, with any missing O put back in the best of up to 25 holes. A form one hop away wasn't, and may include such a gain. It's the end of one of the lowest few hops, and others may end lower. In, Ga and Zn count as bonded to O within 2.65, 2.35 and 2.5 Å, and to H within 2.45, 2.2 and 2.25. A bond to O is broken or made if it passes that by 0.15 Å on both sides. Coordinates are in Å from the O, the vacant site, the H or the middle of two H.", "film's_making": "The film is modelled by 7 cubic, periodic and stoichiometric cells of 177 atoms, with no surface and no hydrogen of their own. A learned potential cooled each from a melt, at 30 K/ps from 1,900 to 700 K, at no pressure. Most compositions were cooled more slowly, but those like this one then tend to crystallise. 1 more of this film's cells was dropped for beginning to crystallise. r²SCAN relaxed the cells to zero pressure, though a cube keeps a shear stress of about 1 GPa, and aged them: it put a vacancy (neutral, and +2) or a proton at each O, or a hydride beside each metal atom, relaxed, undid that and relaxed again, and kept any form that was over 0.04 eV lower with no O–O or metal–metal bond. A wider search can still find lower ones. A sputtered or ALD film isn't made so, and its structure may differ.", "known_errors": "At 34 sites r²SCAN's search was repeated with twice the effort and another seed. Of their 60 forms, 49 kept their energy within 0.05 eV. Seven came out lower, by up to 0.4 eV (about 30% of r²SCAN's gap), and four higher, by up to 0.75. Forms in five compositions were relaxed again in cells eight times as large, in r²SCAN at the lower cutoff and with no new search. Some bare vacancies then gave their electrons to the band, and fell by 0.4 to 1.5 eV (30% of r²SCAN's gap or more), so the small cell can hold forms that a film wouldn't. They were all three neutral ones whose filled level lay within 0.3 eV of the conduction edge, three of 13 from there to 0.7, and seven of nine at +1 within 0.6, but none of 13 deeper forms. With electrons kept at the defect, 39 levels moved by 0.05 eV (root mean square; 4% of that gap), and 81 formation energies by 0.06, but 20 others, in which more than five atoms move over 0.5 Å, by 0.18 (15%). At the same structures, 16 r²SCAN levels differed in VASP by 0.04 eV, and 40 formation energies by 0.07 (root mean squares; 3 and 5% of the gap). From each method's conduction edge, 29 levels lay on average 0.57 eV higher in r²SCAN than in the RPA with G₀W₀'s edge, and 0.40 higher in HSE06 (19 and 14% of G₀W₀'s gap). DD-PBE0's and HISS's differed from the RPA's by 2 and 5% of it (root mean squares), though their gaps are 17% wider. Where the ionised vacancy barely stays at its site, how far it settles depends on the search. ", "lab_check": "We found no measured thermodynamic level or formation energy of this defect in an amorphous film, so those and their trends with composition are unchecked. In crystalline ZnO, each method makes the vacancy deep, with no stable +1 charge, as is observed. Its filled level's depth there was 32% (1.0 eV) less than its absorption peak's energy in HSE06, which misses our bar of 0.8 eV, and 9 to 11% less in DD-PBE0 and HISS. With no bar set, 53 neutral vacancies' filled levels in amorphous InGaZnO₄ were compared with the mean optical depths of states in two sorts of transistor, which were put down to vacancies only by comparison with DFT. On average HSE06's were 17 and 31% too shallow, DD-PBE0's 36 and 13% too deep, and HISS's within 15%. HSE06's gap of amorphous InGaZnO₄ is 21% under measured ones, and DD-PBE0's and HISS's are 8 to 9% over.", "cell": {"atoms": "In60 Ga6 Zn6 O105", "side_Å": 13.31, "film's_density_g/cm³": 6.57}, "site": "cell 6, site 133 (In4), an O that was chosen at random, apart from its cell's others", "that_O_in_the_perfect_film": {"its_metals_(and_how_many_O_each_has)": "In at 2.09 Å (5 O), In at 2.13 Å (5 O), In at 2.22 Å (6 O), In at 2.60 Å (6 O)", "Bader_charge_e": -1.29, "electron's_potential_energy_over_the_mean_at_O_eV": 0.02, "atoms_within_3.5_Å_xyz": "O 0.00 0.00 0.00; In 0.24 -1.99 0.61; In -1.95 0.71 -0.49; In 0.49 1.79 1.22; In 0.67 -0.29 -2.49; O 1.06 -2.12 -1.42; O -0.94 1.30 -2.27; O -1.50 2.61 0.46; O 1.35 2.74 -0.42; O -0.53 -1.72 2.61; O -0.79 1.30 2.85; O -3.11 -0.02 1.14; O -2.85 -0.92 -1.47; O 1.97 1.00 2.53; O 2.24 -2.26 1.32"}, "cell's_gap_eV": {"r²SCAN": 1.04, "HSE06": 2.03, "DD-PBE0": 2.72, "HISS": 2.94, "HSE06, relaxed": 2.1}, "calculated_static_permittivity_in_the_correction": 14.6, "charges": [{"charge": "+2", "starting_structures": "28, of which 5 went to another place or bonding", "has_settled_at_another_O_site": {"its_metals_(and_how_many_O_each_has)": "In at 2.13 Å (5 O), In at 2.13 Å (5 O), In at 2.24 Å (6 O), In at 2.28 Å (6 O)", "Bader_charge_e": -1.29, "electron's_potential_energy_over_the_mean_at_O_eV": -0.12}, "from_the_chosen_site_Å": 2.78, "film's_change": {"furthest_move": "O by 2.51 Å", "move_over_0.5_Å": "1 O and 1 In", "bonds_broken": "2 In–O", "bonds_made": "3 In–O"}, "atoms_within_3.5_Å_xyz": "In -1.16 -0.62 1.86; In 1.66 1.84 -0.15; O 0.86 -1.30 1.96; In 1.83 -1.74 -0.19; O 2.44 0.08 -1.01; O 0.31 -2.23 -1.50; O 0.57 1.90 -2.00; O -0.61 1.26 2.54; O -2.06 1.95 -1.00; O -2.10 -2.07 0.75; In -1.64 0.66 -2.49; O 2.28 1.47 1.81; O -2.57 -1.07 -1.73; O 0.40 3.44 0.43", "formation_energy_eV": {"r²SCAN": 2.43, "HSE06": 2.52, "DD-PBE0": 3.14, "HISS": 3.61, "HSE06, relaxed": 2.57}, "of_which_the_images'_correction_in_r²SCAN_eV": 0.35, "a_lower_form_one_hop_away": {"hop": "the vacancy moves", "barrier_in_r²SCAN_eV": 0.22, "formation_energy_eV": {"r²SCAN": 2.07, "HSE06": 2.21, "DD-PBE0": 2.83, "HISS": 3.4, "HSE06, relaxed": 2.27}}, "formation_energy_at_the_chosen_site,_before_it_settles_eV": {"r²SCAN": 2.88, "HSE06": 3.03, "DD-PBE0": 3.66, "HISS": 4.22, "HSE06, relaxed": 3.1}}, {"charge": "+1", "starting_structures": "4, of which 4 gave electrons to the conduction band", "no_form": "r²SCAN found none here, and the hybrids weren't tried."}, {"charge": "0", "starting_structures": "32, of which 4 gave electrons to the conduction band", "trapped_electrons": {"of_the_highest_filled_level": "In with 4 O has 19% (and gains 0.61 e), In with 4 O has 15% (and gains 0.47 e)", "closest_of_those_metals": "In–In at 3.00 Å, against 3.65 in the perfect film"}, "film's_change": {"furthest_move": "In by 0.48 Å"}, "atoms_within_3.5_Å_xyz": "In -1.65 0.38 -0.32; In 0.10 -1.85 0.66; In 0.53 2.01 1.36; O -0.76 1.12 -2.15; O 1.11 -2.03 -1.46; In 0.81 -0.37 -2.77; O -1.43 2.52 0.48; O 1.42 2.56 -0.42; O -0.77 1.28 2.87; O -0.51 -1.71 2.77; O 2.14 -2.17 1.30; O -3.11 -0.04 1.21; O -2.94 -0.88 -1.48; O 1.99 1.08 2.58", "trapped_electrons'_Kohn–Sham_level_eV": {"r²SCAN": -0.45, "HSE06": -0.96, "DD-PBE0": -1.61, "HISS": -1.48, "HSE06, relaxed": -1.08}, "formation_energy_eV": {"r²SCAN": 3.36, "HSE06": 3.08, "DD-PBE0": 3.1, "HISS": 3.49, "HSE06, relaxed": 3.08}}], "level_(+2/0)_from_the_conduction_edge_eV": {"r²SCAN": 0.46, "HSE06": 0.28, "DD-PBE0": -0.02, "HISS": -0.06, "HSE06, relaxed": 0.26}, "that_level_with_the_lower_forms_one_hop_away_eV": {"r²SCAN": 0.64, "HSE06": 0.44, "DD-PBE0": 0.14, "HISS": 0.05, "HSE06, relaxed": 0.41}, "stable_charge_at_the_conduction_edge,_before_any_hop": {"r²SCAN": "+2", "HSE06": "+2", "DD-PBE0": "0", "HISS": "0", "HSE06, relaxed": "+2"}, "those_methods_agree_on_it": false, "levels_with_every_charge_at_the_chosen_site_eV": {"(+2/0)": {"r²SCAN": 0.24, "HSE06": 0.03, "DD-PBE0": -0.28, "HISS": -0.36, "HSE06, relaxed": -0.01}}, "notes": ["In DD-PBE0 and HISS, the other charge is the stable one after that hop."], "note_on_the_runs": "A run of rough relaxations has up to four, with the time of all and the steps of the longest.", "run_times": ["rough r²SCAN relaxations of a search, in our DFT code, 19 runs (176 to 177 atoms): 35 to 318 s each on 8 vCPUs (AMD EPYC, Intel Xeon).", "relaxations with a learned potential, and not DFT, 2 runs (176 atoms): 7 s each on one shared H100.", "rough r²SCAN relaxations of a search, in our DFT code, 5 runs (176 to 177 atoms): 125 to 392 s each on 4 vCPUs (AMD EPYC, Intel Xeon).", "r²SCAN relaxation and single point, in our DFT code, 3 runs (176 atoms): 200 to 325 s each on 8 vCPUs (AMD EPYC, Intel Xeon).", "single points in HSE06, DD-PBE0, HISS, with the search for lower states, in our DFT code, 3 runs (176 atoms): 757 to 1,133 s each on 16 vCPUs (AMD EPYC, Intel Xeon).", "HSE06 relaxation and single point, in our DFT code, 2 runs (176 atoms): 421 to 1,479 s each on 16 vCPUs (AMD EPYC, Intel Xeon).", "HSE06 relaxation and single point, in our DFT code (176 atoms): 28 s on one H100.", "the molecule O₂ in each method, in our DFT code (2 atoms): 82 s on one H200.", "r²SCAN force constants by finite differences, in our DFT code (177 atoms): 344 s on 8 vCPUs (Intel Xeon).", "r²SCAN relaxation and single point, in our DFT code (177 atoms): 12 s on one H200.", "single points in HSE06, DD-PBE0, HISS, with the search for lower states, in our DFT code (177 atoms): 38 s on one H200.", "HSE06 relaxation and single point, in our DFT code (177 atoms): 21 s on one H200.", "single points in r²SCAN, HSE06, DD-PBE0, HISS, with the search for lower states, in our DFT code (177 atoms): 131 s on one H200.", "single points in HSE06, with the search for lower states, in our DFT code (177 atoms): 39 s on one H200."]}